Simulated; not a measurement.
{"material": "Al3V", "structure_type": "D022", "space_group": "I4/mmm (139)", "method": "Plane-wave PAW DFT, on a perfect, fully ordered crystal. r²SCAN, PBEsol and RPBE each relaxed it at 0 K within its space group, and searched its primitive cell for a lower electronic or magnetic state. Each keeps its own lattice. The main method is r²SCAN, whose lattice and moments any further method takes, with no such search. Spin–orbit coupling is left out unless it's named. The linearised Boltzmann equation was solved with harmonic phonons and their couplings from density-functional perturbation theory. It leaves out thermal expansion, anharmonicity, defects, and scattering by other electrons or by spins. A mean resistivity is that of the mean conductivity. A mean free path is the Fermi surface's ρλ over the resistivity, unless it's weighted by the current.", "lab_check": "This method missed its lab check. At room temperature the main method differed from the measured phonon-limited resistivities of 10 compounds by a factor of 1.6 on average (7 too low). Studies of one compound can differ by 70%. It differed from 16 less certain values, most of which include defects' resistance, by a factor of 1.9 on average (15 too low).", "conventional_cell_by_method": {"r²SCAN": {"a_A": 3.7447, "c_A": 8.2411}, "PBEsol": {"a_A": 3.7378, "c_A": 8.2453}, "RPBE": {"a_A": 3.7957, "c_A": 8.3654}}, "primitive_cell_in_r²SCAN": {"vectors_A": [[-1.8724, 1.8724, 4.1206], [1.8724, -1.8724, 4.1206], [1.8724, 1.8724, -4.1206]], "fractional_sites": [["Al", 0.5, 0.5, 0.0], ["Al", 0.25, 0.75, 0.5], ["Al", 0.75, 0.25, 0.5], ["V", 0.0, 0.0, 0.0]]}, "by_method": {"r²SCAN": {"resistivity_uohm_cm": {"295 K": {"along a": 37.6, "along c": 26.5, "mean": 33.0}, "373 K": {"along a": 44.6, "along c": 29.6, "mean": 38.2}, "673 K": {"along a": 66.5, "along c": 42.0, "mean": 55.7}}, "at_295_K": {"mean_free_path_nm": {"along a": 29.9, "along c": 24.1}, "current_weighted_mean_free_path_nm": {"along a": 49.2, "along c": 46.3}}, "on_the_0_K_Fermi_surface": {"electron_phonon_coupling": 0.0865, "transport_coupling": {"along a": 0.0859, "along c": 0.0966}, "log_mean_phonon_meV": 35.8, "squared_plasma_energy_eV2": {"along a": 1.03, "along c": 1.65}}}, "PBEsol": {"resistivity_uohm_cm": {"295 K": {"along a": 36.1, "along c": 25.2, "mean": 31.6}, "373 K": {"along a": 47.6, "along c": 30.0, "mean": 39.8}, "673 K": {"along a": 86.9, "along c": 46.9, "mean": 67.6}}, "at_295_K": {"mean_free_path_nm": {"along a": 22.6, "along c": 20.6}, "current_weighted_mean_free_path_nm": {"along a": 30.3, "along c": 31.3}}, "on_the_0_K_Fermi_surface": {"electron_phonon_coupling": 0.0874, "transport_coupling": {"along a": 0.0871, "along c": 0.103}, "log_mean_phonon_meV": 33.7, "squared_plasma_energy_eV2": {"along a": 1.49, "along c": 2.09}}}, "RPBE": {"resistivity_uohm_cm": {"295 K": {"along a": 42.6, "along c": 28.0, "mean": 36.3}, "373 K": {"along a": 53.9, "along c": 32.8, "mean": 44.4}, "673 K": {"along a": 91.2, "along c": 50.4, "mean": 71.8}}, "at_295_K": {"mean_free_path_nm": {"along a": 21.8, "along c": 19.7}, "current_weighted_mean_free_path_nm": {"along a": 31.2, "along c": 32.0}}, "on_the_0_K_Fermi_surface": {"electron_phonon_coupling": 0.101, "transport_coupling": {"along a": 0.102, "along c": 0.119}, "log_mean_phonon_meV": 32.2, "squared_plasma_energy_eV2": {"along a": 1.17, "along c": 1.8}}}}, "mean_resistivity_at_295_K": {"range_across_methods_as_percent_of_their_mean": 14.0, "over_copper's_in_the_same_functional": {"r²SCAN": 19.9, "PBEsol": 19.5, "RPBE": 19.5}}, "convergence_in_r²SCAN_at_295_K": {"meshes": {"electrons": [20, 20, 20], "phonons": [4, 4, 4], "scattering": [16, 16, 16]}, "compared_with": "only a scattering mesh of half the divisions", "largest_change_of_the_resistivity_along_an_axis_percent": -0.7}, "run_times": ["r²SCAN relaxation of the crystal, with a search for lower electronic states, in the DFT code (4 atoms): 205 s on 16 vCPUs (AMD EPYC).", "PBEsol relaxation of the crystal, with a search for lower electronic states, in the DFT code (4 atoms): 91 s on 32 vCPUs (AMD EPYC).", "RPBE relaxation of the crystal, with a search for lower electronic states, in the DFT code (4 atoms): 81 s on 32 vCPUs (AMD EPYC).", "r²SCAN phonons and phonon-limited resistivity, in the DFT code, 2 runs (4 atoms): 817 to 1,289 s each on 32 vCPUs (AMD EPYC).", "PBEsol phonons and phonon-limited resistivity, in the DFT code, 2 runs (4 atoms): 464 to 972 s each on 32 vCPUs (AMD EPYC).", "RPBE phonons and phonon-limited resistivity, in the DFT code, 2 runs (4 atoms): 499 to 846 s each on 32 vCPUs (AMD EPYC)."]}